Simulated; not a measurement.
{"formula": "YOF", "space_group": "P2_1/c", "property": "point defect", "of": {"defect": "F on O's site"}, "method": {"name": "r²SCAN supercell at one k-point, searched from several starting structures in PBEsol, relaxed in VASP, given its energies by single points in our DFT code, corrected for its size, and set against HSE06's band edges", "program": "VASP 6.6.1 for the supercells' structures, with our DFT code for their energies, our DFT code for the band edges and the permittivity, and pydefect 0.10.1 for the correction", "known_error": "This sort of defect wasn't checked systematically, but donors' levels deeper than 0.1 eV were 0.4 eV from measured ones on average, and anion vacancies' 0.6 eV; formation energies were 0.5 eV off for Schottky and Frenkel pairs, nearly all in halides, and a like calculation of neutral oxygen vacancies was 0.8 eV off. All those tests but the oxygen vacancies' had VASP's energies for the supercells, and not our DFT code's. The cells weren't relaxed again in our DFT code, which would usually change the energies only slightly."}, "notes": ["Charges from +1 to −3 were calculated, in a supercell of 72 atoms whose images lie 10.2 Å apart. There, at one mean-value k-point, away from Γ, VASP relaxed 21 defect structures with PBEsol, and then, with r²SCAN, the best at each charge that the defect held. A relaxation stops, often at its first step in the second functional, once it is predicted to gain under 4 meV more in the first or 8 meV in the second, and that gain is counted. One that runs out of steps may have up to 50 meV left. The size correction (after Kumagai and Oba) uses a static permittivity of 7.5 to 11.3 by axis.", "The remaining notes are on the crystal's structure and ground state.", "The gap in r²SCAN is typically 20 to 30% too narrow, by our tests."], "caution": "Some of these results are doubtful; see the notes after them.", "values": {"host_band_gap_eV": 6.66, "stable_charges": null, "transition_levels": [{"charges": "+1/0", "above_valence_band_eV": null, "below_conduction_band_eV": null}, {"charges": "0/-1", "above_valence_band_eV": null, "below_conduction_band_eV": null}], "formation_energy_with_fermi_level_at_valence_band_top_eV": {"+1": -4.57, "0": null, "-1": 6.53}, "formation_energy_with_fermi_level_in_mid_gap_eV": -1.24, "growth_for_these_energies": {"favours_the_defect": "most", "chemical_potentials_from_elements_at_0_K_eV": {"F": -6.04, "O": -6.57}, "in_equilibrium_with": ["elemental Y", "solid Y₃O₂F₅ (structure by analogy)"]}, "opposite_growth": {"chemical_potentials_from_elements_at_0_K_eV": {"F": -3.48, "O": -1.1}, "in_equilibrium_with": ["O₂ gas at 1000 K and 1 bar", "solid Y₂O₃ from the Materials Project"], "adds_to_formation_energy_eV": 2.92}, "unpaired_electrons": {"+1": 0, "0": 1, "-1": 0}}, "structure": {"cell": {"a": 5.607, "b": 5.502, "c": 5.596, "beta": 99.7}, "sites": [["Y", "4e", 0.1953, 0.0245, 0.2863], ["O", "4e", 0.036, 0.7478, 0.51], ["F", "4e", 0.4468, 0.1868, 0.6422]], "relaxed_in": "r²SCAN", "starting_structure": "a calculated one from the Alexandria database"}, "ground_state": {"method": "r²SCAN", "program": "our DFT code", "energy_above_hull_meV_per_atom": 6, "magnetic_order": "none"}, "notes_on_the_results": {"notes": ["Aligned by the mean electrostatic potential, HSE06's valence-band top lies 0.74 eV below r²SCAN's, and its conduction-band bottom 0.32 eV above r²SCAN's, whose gap is 5.60 eV with the supercell's settings. Unless it is said below, a deep level stays put while those edges move, so its depth changes by that edge's shift.", "The formation energies and levels are from single points in our DFT code with r²SCAN, at the same k-point, on the structures that VASP relaxed: the perfect cell's and the defect's at charges of +1, 0, −1, −2 and −3, and also as the trapped electron distorts it. The elements' energies are our DFT code's too, as the chemical potentials are. The structures, the spins, the orbitals that decide which states count and the relaxation that follows a capture are VASP's. So are r²SCAN's own gap and band edges above.", "At a charge of +1, it has 4 Y at 2.33 to 2.44 Å, 1 F at 2.69 Å and 4 O at 2.70 to 2.76 Å, where O had 4 Y at 2.23 to 2.28 Å, 1 F at 2.72 Å and 4 O at 2.76 to 2.80 Å. At a charge of −1, it has 2 Y at 2.29 to 2.38 Å and 3 F at 2.48 to 2.63 Å, where O had 4 Y at 2.23 to 2.28 Å (of which 4 Y are now 2.95 to 5.33 Å away), and lies 3.1 Å off the site, and one F atom has moved 1.4 Å off its site. At a charge of −2, with one unpaired electron and 59% of the atoms' spin on two Y, it has 2 Y at 2.29 to 2.39 Å and 3 F at 2.48 to 2.64 Å, where O had 4 Y at 2.23 to 2.28 Å (of which 4 Y are now 2.91 to 5.24 Å away), and lies 3.1 Å off the site, and one F atom has moved 1.5 Å off its site. At a charge of −3, it has 3 Y at 2.35 to 2.65 Å and 4 F at 2.42 to 2.74 Å, where O had 4 Y at 2.23 to 2.28 Å (of which 2 Y are now 3.71 to 4.48 Å away), and lies 2.4 Å off the site, and 2 F atoms have moved 0.9 to 1.0 Å off their sites. At a charge of 0 the defect has the localised electron. It is shared by two Y, which close from 3.91 to 3.68 Å and hold 30% and 25% of its orbital.", "The following capture's numbers are only for information, and aren't settled, since the energy of one of its two charges isn't. At a charge of 0 the defect can capture a hole from the valence-band top, which frees 5.48 eV. The atoms then move, by 3.4 amu^½ Å in mass-weighted distance, and give 1.54 eV to phonons, so the emission peaks at 3.94 eV. Of that relaxation, 0.42 eV is the correction for the cell's size, mostly for the ions' polarisation beyond it. The motion and its forces are only those within the cell. By the forces that set off that motion, the phonons' mean energy is 47 meV, and so the Huang–Rhys factor is 33. That makes the band 0.64 eV wide at half its height in the cold, and 0.75 eV at 300 K. The two states' parabolas cross 2.5 eV up, which is the classical barrier to capture without light. Any error in HSE06's gap passes into these energies.", "At a charge of 0 the electron is loosely trapped. In our tests such ones came out up to 1.1 eV deeper than in HSE06, so that charge's energy and levels aren't settled. A charge more negative than −1 would be unusual for this defect, and isn't counted. Its last electrons may be trapped on the host's atoms beside it. Whether a charge more negative than −1 is stable isn't known, since that turns on an energy that this method can't give.", "These numbers aren't settled, and are only for information. The charges that came out stable are +1, 0, −1, −2 and −3. With the Fermi level at the valence-band top, the formation energy came out at 0.91 eV at a charge of 0, 12.99 eV at −2 and 19.59 eV at −3. A localised carrier's energy is from an orbital of the distorted cell without it, and moves with its band edge from r²SCAN to HSE06. Counted from the valence-band top, the runs put the level (+1/0) at 5.48 eV, the level (0/−1) at 5.62 eV, the level (−1/−2) at 6.46 eV and the level (−2/−3) at 6.61 eV.", "F₂ and O₂ are taken as no richer than at 1000 K and 1 bar, and all else is at 0 K. With the Fermi level less than 4.57 eV above the valence-band top, or less than 0.13 eV below the conduction-band bottom, its energy is below zero, so it would form until it had pushed the Fermi level back.", "At a charge of −1, −2 and −3 it has moved so far that it is really an interstitial beside a vacancy. Only the nearest neighbours are listed, so longer bonds may be left out. HSE06 often makes so wide a gap too narrow, by a few tenths of an eV or, in the widest, by over 2 eV, so levels may lie further from one edge or both than is given, and one just inside the true gap may be missed. The edges' error also passes into the formation energies of charged states, and of those with a shallow or localised carrier.", "The remaining notes are on the crystal's structure and ground state.", "The crystal lies 6 meV per atom above another structure of this formula, a measured one (COD 2106385) in space group R-3m."]}, "run_times": {"this_property": ["Our DFT code, r²SCAN single point, 8 runs: from 8 s (12 atoms, 60 k-points) to 1.9 min (72 atoms, 1 k-point, spin-polarised) on 4 vCPUs, summing to 7.1 min.", "Our DFT code, HSE06 single point with band energies (12 atoms, 36 k-points, bands at 5 k-points): 42 s on 16 vCPUs (AMD EPYC).", "Our DFT code, r²SCAN single point with band energies, 2 runs (12 atoms, 126 k-points): 10 s (bands at 4 k-points) and 25 s (bands at 16 k-points) on 4 vCPUs.", "Our DFT code, r²SCAN DFPT Γ-point phonons, permittivity and Born charges with their ground state (12 atoms, 60 k-points, further k-points of its own for the field's response): 19 s on 16 vCPUs (AMD EPYC).", "pydefect, finite-size charge corrections, 29 runs: 2 to 4 s each on 4 vCPUs, summing to 67 s.", "Its runs, timed or not, include those on the perfect crystal, and any on an element, but not those behind its hull of competing phases."]}}